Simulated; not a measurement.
{"material": "amorphous SiO₂/largely crystalline HfO₂ with an oxide layer of Hg", "family": "dipole layers between amorphous silica and largely crystalline hafnia", "design": {"dopant": "Hg", "codopant": null, "share": 50}, "added_cations_1e14_per_cm2": {"Hg": 7.26}, "method": "Learned potentials made this structure. NEP89 quenched the two films, and PET-MAD relaxed them, and then, with every mass set to 25 u, melted the middle of the stack at 5000 K, held it at 3200 K for 4.5 ps, cooled it to 1400 K in 9 ps and then to 100 K, and relaxed it. r²SCAN at 500 eV (PAW, Γ point, dipole correction) then relaxed it for up to 12 steps, towards 0.12 eV/Å. Atoms tagged 0 stayed where the potentials put them, and those tagged 2 moved as one body. The undoped stacks' and crystalline oxides' values were calculated beforehand in the DFT code, with the same PAW files. A threshold shift is the vacuum step of a blank, which is the same stack with a layer of HfO₂, less this stack's.", "check_against_measurements": "This method missed its check: for six elements, differences between mean shifts were 0.32 V off, where 0.25 was allowed and predicting no change gives 0.44. That supports a large change's direction, and not its size. The other quantities are unchecked. No measured shift was compared for Hg.", "limits": "There is no silicon channel, gate metal or fixed charge, and the layer was put at the interface by hand. The potentials have no explicit long-range electrostatics. PET-MAD's energies favour large dipoles more than r²SCAN's do, so it probably exaggerates differences between layers. The slab's free faces can set its gap. The melt's height is fixed by an assumed volume for each oxide, which the added thickness mostly repeats.", "note": "This is one small glass. Its step scatters from glass to glass by 0.6 to 1.2 V, depending on the layer, so only the mean of many is a prediction. A state's shares are as the DFT code divides it among the atoms, and another division would give other shares.", "zero_of_the_shifts": "The blank only adds HfO₂ to HfO₂, which should shift nothing, yet its vacuum step lies 0.26 ± 0.05 V from that of the stack with no layer, for an unknown cause. So the zero of these shifts is unsure by about that much, and those from the blank were mostly more negative than the measured ones.", "r2SCAN": {"vacuum_step_hafnia_less_silica_eV": -1.267, "slab_gap_eV": 1.411, "highest_filled_state_shares": {"O": 0.95, "Si": 0.0, "Hf": 0.05, "Hg": 0.0}, "lowest_empty_state_shares": {"O": 0.5, "Si": 0.01, "Hf": 0.04, "Hg": 0.45}, "threshold_shift_V": -0.408, "largest_force_left_eV_per_angstrom": 1.384, "dopants": {"Hg": {"effective_coordination_number": 2.36, "oxygen_bond_angstrom": 2.139, "share_of_its_oxygens_on_Si": 0.5, "share_of_its_oxygens_on_Hf": 0.62}}, "Si_O_Si_bridges": 43, "oxygens_on_one_Si": 10, "O_O_bonds": 1}, "structure_from_the_learned_potentials": {"cell_angstrom": [10.5, 10.5, 29.0], "elements": "O O O Si O O O Si Si Si O O O O Si O O O O O O O O O O Si Si O O O Si Si O Si O O Si O O O Si Si Si O Si O O Si O O O O O O O O Si O Si O O Si Si O Si O Si Si O Si O O O Hf O O Hf O O Hf O O O Hf O O Hf Hf Hf O O Hf Hf O O O Hf Hf O O O O O O O Hf O Hf Hf Hf O O O O O O O Hf O O Hf O O Hf O Hf O O O Hf Hf O Hf O O O O O O O O Hf Hf O O Hg Hg Hg O O Hg Hg O O O O Hg Hg O Hg", "tags": "1001110110101101100000101001101011100010000010100111001000101100001101112212211111121222211122112122221221111212122211112211211111112121122221211111111111111111", "positions_angstrom": [[8.608, 0.082, 11.755], [8.244, 7.063, 5.006], [1.873, 1.411, 6.826], [2.551, 5.158, 11.066], [3.614, 5.598, 12.199], [2.509, 6.315, 9.934], [1.326, 9.439, 7.095], [7.512, 6.446, 10.792], [9.701, 2.706, 9.428], [7.905, 9.722, 8.302], [8.223, 2.188, 9.883], [9.821, 8.393, 6.284], [8.367, 7.796, 10.532], [2.187, 2.731, 12.518], [4.308, 3.884, 6.215], [1.705, 0.354, 11.542], [5.742, 3.248, 9.894], [9.495, 9.501, 8.631], [7.973, 9.884, 5.091], [5.726, 4.216, 5.491], [7.394, 2.097, 5.359], [3.8, 10.243, 7.32], [6.279, 1.088, 11.279], [7.485, 3.846, 7.408], [7.405, 5.717, 9.31], [7.238, 3.66, 5.795], [0.405, 1.994, 6.575], [0.338, 2.372, 10.522], [7.256, 3.301, 12.126], [1.698, 5.361, 7.562], [5.046, 9.182, 12.818], [2.68, 9.256, 7.942], [3.186, 3.908, 10.22], [2.476, 9.523, 11.094], [10.198, 9.201, 13.161], [7.784, 0.582, 7.421], [1.443, 4.853, 6.031], [3.001, 4.612, 5.52], [2.394, 4.043, 15.266], [8.394, 4.509, 5.016], [8.338, 4.94, 8.266], [3.43, 1.327, 7.215], [1.965, 6.646, 8.501], [0.536, 7.417, 8.558], [7.159, 10.211, 11.154], [4.382, 4.26, 7.819], [9.522, 4.289, 9.18], [0.031, 8.687, 7.687], [7.431, 8.528, 7.263], [2.429, 9.582, 9.49], [3.975, 9.597, 11.672], [6.502, 9.124, 12.123], [0.649, 3.451, 5.938], [0.347, 5.81, 5.228], [7.014, 9.847, 9.597], [4.195, 2.248, 6.128], [9.213, 5.822, 5.543], [9.158, 5.789, 7.17], [6.894, 2.534, 10.79], [9.852, 1.128, 5.695], [1.765, 8.224, 11.747], [1.064, 1.79, 11.853], [8.248, 0.815, 5.867], [3.086, 7.684, 7.882], [8.273, 8.459, 5.848], [10.147, 2.132, 7.97], [5.04, 6.258, 12.562], [4.293, 3.362, 9.189], [3.798, 1.894, 8.687], [9.488, 0.135, 13.127], [5.096, 10.28, 14.004], [5.93, 6.572, 11.231], [8.984, 1.018, 21.718], [5.06, 9.855, 22.419], [7.666, 5.456, 18.559], [3.786, 2.712, 23.616], [5.259, 6.175, 22.106], [8.771, 0.372, 14.54], [9.282, 7.894, 21.227], [0.883, 6.217, 18.618], [0.565, 2.122, 20.183], [9.485, 5.193, 14.634], [2.05, 4.547, 18.974], [2.68, 7.738, 23.362], [10.4, 9.919, 19.765], [0.892, 4.388, 21.923], [5.153, 2.642, 22.076], [7.614, 0.975, 23.254], [0.222, 6.384, 21.906], [8.814, 3.533, 17.231], [9.308, 0.529, 17.672], [9.002, 1.773, 16.037], [2.44, 4.391, 23.225], [3.241, 9.693, 23.811], [8.766, 3.766, 21.395], [7.031, 6.868, 21.056], [10.321, 2.586, 22.183], [1.881, 3.452, 17.069], [5.859, 8.124, 22.908], [6.708, 5.963, 23.603], [3.646, 4.295, 21.58], [6.174, 4.361, 21.699], [0.535, 4.98, 17.007], [8.574, 9.496, 23.216], [0.985, 8.333, 22.453], [9.019, 5.429, 16.578], [4.714, 2.604, 19.977], [3.894, 0.748, 19.487], [7.348, 0.387, 18.391], [7.835, 7.597, 22.777], [0.598, 1.925, 16.526], [8.982, 2.645, 23.736], [5.244, 0.401, 18.101], [1.309, 2.721, 23.788], [1.41, 6.147, 23.667], [0.964, 0.729, 22.248], [1.634, 7.049, 20.334], [8.288, 7.218, 19.445], [4.712, 7.679, 13.339], [7.23, 5.605, 15.621], [10.071, 9.825, 21.654], [3.713, 7.765, 21.704], [7.553, 8.947, 18.917], [8.517, 3.761, 19.335], [5.997, 0.032, 23.994], [7.709, 4.663, 13.611], [4.714, 9.51, 20.278], [10.439, 2.798, 19.033], [2.533, 1.828, 18.315], [3.335, 8.042, 19.72], [3.932, 4.417, 19.485], [9.671, 7.061, 17.736], [7.746, 4.289, 23.101], [8.294, 5.712, 12.004], [6.277, 0.914, 21.689], [9.913, 5.708, 19.979], [2.425, 9.851, 18.976], [6.507, 2.728, 23.584], [9.138, 6.021, 23.113], [3.663, 0.916, 21.74], [3.865, 6.003, 23.625], [0.661, 0.798, 18.547], [2.539, 1.112, 23.387], [7.15, 1.124, 16.573], [4.577, 6.267, 19.857], [2.528, 8.397, 16.283], [1.102, 4.738, 13.745], [4.627, 1.345, 16.282], [7.496, 2.129, 19.346], [4.094, 4.006, 17.458], [3.333, 2.137, 14.181], [10.285, 7.716, 11.228], [1.061, 5.142, 11.682], [5.79, 5.256, 13.55], [10.435, 1.467, 12.988], [7.817, 2.885, 14.658], [1.521, 8.94, 14.07], [6.509, 1.357, 14.002], [2.654, 7.203, 17.958], [5.583, 4.854, 16.431]]}, "structure_after_r2SCAN": {"cell_angstrom": [10.5, 10.5, 29.0], "elements": "O O O Si O O O Si Si Si O O O O Si O O O O O O O O O O Si Si O O O Si Si O Si O O Si O O O Si Si Si O Si O O Si O O O O O O O O Si O Si O O Si Si O Si O Si Si O Si O O O Hf O O Hf O O Hf O O O Hf O O Hf Hf Hf O O Hf Hf O O O Hf Hf O O O O O O O Hf O Hf Hf Hf O O O O O O O Hf O O Hf O O Hf O Hf O O O Hf Hf O Hf O O O O O O O O Hf Hf O O Hg Hg Hg O O Hg Hg O O O O Hg Hg O Hg", "tags": "1001110110101101100000101001101011100010000010100111001000101100001101112212211111121222211122112122221221111212122211112211211111112121122221211111111111111111", "positions_angstrom": [[8.629, -0.1, 11.754], [8.244, 7.063, 5.006], [1.873, 1.411, 6.826], [2.541, 5.143, 11.053], [3.574, 5.599, 12.218], [2.544, 6.3, 9.92], [1.326, 9.439, 7.095], [7.45, 6.384, 10.851], [9.688, 2.695, 9.417], [7.905, 9.722, 8.302], [8.225, 2.181, 9.942], [9.821, 8.393, 6.284], [8.238, 7.785, 10.677], [2.042, 2.668, 12.616], [4.308, 3.884, 6.215], [1.716, 0.331, 11.596], [5.749, 3.222, 9.917], [9.495, 9.501, 8.631], [7.973, 9.884, 5.091], [5.726, 4.216, 5.491], [7.394, 2.097, 5.359], [3.8, 10.243, 7.32], [6.299, 1.029, 11.294], [7.485, 3.846, 7.408], [7.414, 5.693, 9.357], [7.238, 3.66, 5.795], [0.405, 1.994, 6.575], [0.307, 2.312, 10.52], [7.154, 3.19, 12.231], [1.698, 5.361, 7.562], [4.867, 9.215, 12.755], [2.68, 9.256, 7.942], [3.215, 3.881, 10.251], [2.393, 9.506, 11.044], [10.212, 9.126, 13.355], [7.784, 0.582, 7.421], [1.443, 4.853, 6.031], [3.001, 4.612, 5.52], [2.321, 2.929, 15.344], [8.394, 4.509, 5.016], [8.338, 4.94, 8.266], [3.43, 1.327, 7.215], [1.965, 6.646, 8.501], [0.536, 7.417, 8.558], [7.159, 10.134, 11.169], [4.382, 4.26, 7.819], [9.514, 4.279, 9.19], [0.031, 8.687, 7.687], [7.431, 8.528, 7.263], [2.344, 9.613, 9.463], [3.92, 9.508, 11.513], [6.382, 9.228, 12.262], [0.649, 3.451, 5.938], [0.347, 5.81, 5.228], [7.002, 9.792, 9.607], [4.195, 2.248, 6.128], [9.213, 5.822, 5.543], [9.158, 5.789, 7.17], [6.878, 2.491, 10.812], [9.852, 1.128, 5.695], [1.67, 8.197, 11.664], [0.974, 1.726, 11.865], [8.248, 0.815, 5.867], [3.086, 7.684, 7.882], [8.273, 8.459, 5.848], [10.147, 2.132, 7.97], [4.962, 6.3, 12.586], [4.304, 3.356, 9.187], [3.798, 1.894, 8.687], [9.446, 0.001, 13.17], [4.655, 10.439, 13.848], [5.871, 6.597, 11.268], [8.608, 0.451, 21.878], [4.685, 9.287, 22.579], [7.254, 4.872, 18.777], [3.411, 2.145, 23.776], [4.884, 5.608, 22.266], [8.546, 0.321, 14.474], [8.93, 7.318, 21.376], [0.621, 5.556, 18.79], [0.202, 1.552, 20.295], [9.418, 4.808, 14.695], [1.795, 3.881, 19.051], [2.304, 7.17, 23.523], [9.925, 9.404, 19.894], [0.516, 3.821, 22.083], [4.778, 2.075, 22.236], [7.238, 0.408, 23.414], [-0.153, 5.817, 22.066], [8.583, 3.113, 17.352], [8.974, -0.022, 17.676], [8.723, 1.367, 16.154], [2.064, 3.824, 23.386], [2.865, 9.125, 23.971], [8.391, 3.185, 21.544], [6.68, 6.296, 21.221], [9.946, 2.019, 22.343], [1.559, 2.762, 17.152], [5.484, 7.556, 23.068], [6.333, 5.395, 23.763], [3.27, 3.728, 21.74], [5.799, 3.793, 21.859], [0.438, 4.48, 16.988], [8.198, 8.929, 23.376], [0.61, 7.765, 22.613], [8.909, 4.953, 16.63], [4.367, 2.044, 20.1], [3.605, 0.163, 19.622], [7.072, -0.236, 18.528], [7.459, 7.029, 22.938], [0.246, 1.403, 16.56], [8.607, 2.078, 23.896], [5.033, -0.145, 18.336], [0.933, 2.154, 23.948], [1.035, 5.579, 23.827], [0.588, 0.162, 22.408], [1.276, 6.444, 20.491], [7.95, 6.601, 19.626], [4.573, 7.742, 13.33], [7.168, 5.531, 15.752], [9.696, 9.258, 21.814], [3.338, 7.198, 21.864], [7.245, 8.325, 19.027], [8.206, 3.229, 19.494], [5.622, -0.535, 24.154], [7.564, 4.563, 13.647], [4.347, 8.919, 20.427], [10.13, 2.217, 19.12], [2.233, 1.21, 18.354], [2.958, 7.488, 19.884], [3.624, 3.875, 19.689], [9.437, 6.442, 17.921], [7.37, 3.721, 23.261], [8.166, 5.618, 12.092], [5.901, 0.346, 21.849], [9.571, 5.077, 20.111], [2.031, 9.31, 19.225], [6.132, 2.16, 23.744], [8.763, 5.454, 23.274], [3.288, 0.348, 21.9], [3.489, 5.436, 23.785], [0.318, 0.17, 18.7], [2.164, 0.544, 23.547], [6.81, 0.627, 16.628], [4.234, 5.714, 20.047], [2.244, 7.27, 16.171], [0.71, 4.201, 13.602], [5.098, 1.734, 16.967], [7.248, 1.548, 19.392], [4.059, 3.658, 17.558], [3.319, 1.572, 14.202], [10.192, 7.767, 11.172], [1.062, 5.089, 11.645], [5.73, 5.356, 13.626], [10.335, 1.367, 12.979], [7.503, 2.789, 14.898], [1.439, 8.082, 13.967], [6.312, 1.374, 13.953], [2.329, 6.596, 18.126], [5.526, 4.831, 16.649]]}, "run_times": ["melt and quench of 2 cells with the learned potential PET-MAD, 64 runs (160 atoms): 2,447 to 7,797 s each on 4 vCPUs (AMD EPYC, Intel Xeon).", "r²SCAN relaxation, 121 runs (160 atoms): 114 to 1,939 s each on 16 vCPUs (AMD EPYC, Intel Xeon).", "HSE06 single point, 3 runs (160 atoms): 553 to 1,151 s each on 16 vCPUs (AMD EPYC, Intel Xeon)."]}